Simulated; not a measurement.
{"formula": "PaI4", "space_group": "C2/c", "property": "relaxed structure and formation energy", "method": {"name": "r²SCAN+rVV10", "program": "dft", "known_error": "On compounds of Pa to Cm in our tests, with or without rVV10, it missed over 50 measured formation enthalpies by 0.07 to 0.08 eV per atom and 147 volumes by 2.2% on average. Its competing phases and elements may have used any of our builds. Put on one zero, their energies agreed within 0.13 meV per atom in nine of ten, but about one magnetic run in fifty ended in another state."}, "notes": ["The values with spin–orbit coupling rest on a further run, with no atom moved and the spins started along c. All the others leave it out. With Pa to Cm we haven't tested the coupling's effect on the formation energy against measurement, and it can differ much between functionals and between programs.", "The hull is built from a list of measured and predicted phases of these elements, in the same method. Most of those were relaxed by a learned potential and then loosely by DFT, which in a few left the potential's cell as it was.", "In our tests the cohesive energies of Th to Cm missed by up to 1 eV per atom.", "A label such as I1 counts that element's sites, in the structure's order.", "Few compounds of Pa have been made, so a missing competing phase is likelier than usual.", "A partly filled 5f shell has several states in r²SCAN, and a calculation can end in one that is up to 0.1 eV per atom above the lowest, with another gap and another ranking of the magnetic orders.", "The moments on protactinium are the spins alone, without the orbital moment, which opposes the spin and is usually as large or larger. The real moments on protactinium, and their order, may be quite different, or they may vanish.", "Protactinium has no stable isotope, so this crystal is radioactive.", "With spin–orbit coupling a gap in r²SCAN+rVV10 is usually too narrow, so it needn't be nearer the real one than the gap without.", "r²SCAN+rVV10 can choose the wrong magnetic order, or give one to a crystal that really has none."], "values": {"formation_energy_eV_per_atom": -1.108, "energy_above_hull_meV_per_atom": 14, "cohesive_energy_eV_per_atom": 3.64, "band_gap_eV": 0.93, "gap_is_direct": true, "least_direct_gap_eV": 0.93, "density_g_per_cm3": 5.45, "volume_Å3_per_atom": 45.02, "magnetic_order": "antiferromagnetic", "kind_of_order_is_decided_in_this_method": true, "net_moment_μB_per_formula_unit": 0.0, "formation_energy_with_spin_orbit_eV_per_atom": -1.095, "band_gap_with_spin_orbit_eV": 0.75, "dimensions_of_bonding": 1, "is_polar": false, "nearest_neighbours_Å": {"Pa–I": 2.9}, "neighbours": {"Pa": "6 I (2 at 2.90, 2 at 3.08 and 2 at 3.16 Å) [PaI₆ octahedron, angles 84 to 98°]", "I1": "2 Pa at 3.08 and 3.16 Å (95° apart)", "I2": "1 Pa at 2.90 Å"}, "lowest_mixture_of_other_formulas": [{"formula": "PaI5", "space_group": "P-1", "share_of_atoms": 0.6, "formation_energy_eV_per_atom": -1.032, "structure_is_by_analogy": true}, {"formula": "PaI3", "space_group": "Cmcm", "share_of_atoms": 0.4, "formation_energy_eV_per_atom": -1.118, "structure_is_by_analogy": true}], "energy_above_that_mixture_meV_per_atom": -42}, "structure": {"cell": {"a": 14.032, "b": 8.509, "c": 7.542, "beta": 90.16}, "sites": [["Pa", "4e", 0, 0.1552, 0.25], ["I", "8f", 0.1229, 0.1205, 0.9139], ["I", "8f", 0.1321, 0.3798, 0.4041]], "relaxed_in": "r²SCAN+rVV10", "before_relaxation": {"source": "a guess, made by putting other elements into another crystal's structure, and relaxing or resizing it with learned potentials", "space_group": "C2/c", "cell": {"a": 14.878, "b": 8.978, "c": 7.811, "beta": 90.56}, "sites": [["Pa", "4e", 0, 0.1432, 0.25], ["I", "8f", 0.1145, 0.1131, 0.9222], ["I", "8f", 0.1272, 0.3564, 0.3885]]}}, "notes_on_the_results": {"notes": ["DFT reaches this structure both by itself and after a learned potential has taken the relaxation's first steps. No distortion of lower symmetry was looked for, except any that an order of spins or orbitals brings, so the crystal may be unstable against one.", "Through its 6 I, Pa shares edges with 2 Pa.", "The strongest bonds, judged by their lengths, form chains, and the shortest contact between those is I–I at 4.20 Å.", "The formation energy is relative to tetragonal Pa and solid I₂.", "The crystal lies 14 meV per atom above another structure of this formula, one built by analogy with a form of ThI₄, in space group P2_1/c. That structure has a formation energy of −1.122 eV per atom and 40.5 Å³ per atom, and is listed with 20 atoms in its primitive cell. On its own mesh of k-points, that structure's gap is 0.7 eV in r²SCAN+rVV10 (a full calculation may find another magnetic order, and a gap that differs by about 1 eV).", "The band gap is direct, at a point near k = (0.67, 0, 0.33). The valence bands are as high at the zone-boundary point k = (1, 0, 0), to within 0.01 eV. r²SCAN puts the filled 5f levels of protactinium too high and the empty ones too low, so the real gap may be much wider than r²SCAN's, as it was by 1.5 to 2 eV in our tests of three dioxides. Here k is in the reciprocal axes of the conventional cell.", "Spin–orbit coupling changes the gap by at most a third, and on average narrows the direct gaps by under a third of the least one, so the bands are taken not to be inverted by it."]}, "run_times": {"relaxation_and_ground_state": ["The learned potential PET-MAD, first guess at the structure, which DFT may not use (10 atoms): 10 s on 4 vCPUs (Intel Xeon).", "r²SCAN+rVV10 single point, 6 runs (10 atoms): from 11 s (30 k-points, light settings) to 39 s (30 k-points, spin-polarised, light settings) on 4 vCPUs (Intel Xeon), summing to 2.6 min.", "r²SCAN+rVV10 single point, 10 runs (spin-polarised): from 7 s (10 atoms, 48 k-points, light settings) to 23 s (20 atoms, 18 k-points, light settings) on 16 vCPUs, summing to 2.7 min.", "r²SCAN+rVV10 relaxation, 5 runs (10 atoms, spin-polarised): from 12 s to 53 s (both of those: 90 k-points, 2 steps) on 16 vCPUs, summing to 2.7 min.", "r²SCAN+rVV10 single point with band energies, 3 runs (10 atoms, spin-polarised): from 32 s (30 k-points, bands at 13 k-points) to 53 s (90 k-points, bands at 80 k-points) on 16 vCPUs, summing to 2.1 min.", "r²SCAN+rVV10+SOC single point with band energies, 2 runs (10 atoms, 30 k-points): 51 s (bands at 13 k-points) and 65 s (with a search for the band edges over many further k-points) on 16 vCPUs (AMD EPYC).", "Together these used 2.7 vCPU-hours."]}}